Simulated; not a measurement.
{"formula": "YCu9In2", "space_group": "R-3m", "property": "orbital make-up of the electronic states", "method": {"name": "r²SCAN, with Löwdin's projections of the states", "program": "our DFT code", "known_error": "In our tests on 61 crystals, our DFT code and VASP agreed within 0.05 eV on a centre and 1 point on a share nine times in ten, but another choice of orbitals often changes a share by 10 to 60% of itself, and typically moves a centre by 0.1 eV, or by 0.3 for an early metal's d and 0.7 for a metal's p."}, "notes": ["Our DFT code projects the states on free atoms' orbitals, made orthogonal by Löwdin's method, and our own script averages over energy, so counts and shares are approximate.", "A shell's centre is the mean energy of the middle 80% of its filled states, over all its element's atoms, and its marks are the means around their 10% and 90% points. Its count includes its share of the bonds, so a formally empty shell has one too.", "Energies are from the Fermi level, and states are counted down to −12 eV, or −17 for Y 4d, In 5s and In 5p. A shell may have gaps between its marks, so its centre is a mean and needn't be a level. Weight in a distant band can pull a mark far out, and the centre too.", "Densities of states are of both spins, and are converged to about 5%, except beside narrow peaks and in dips. Those at the Fermi level are averaged over about 0.1 eV, so beside a steep edge they take in its tail.", "The rest of the states lies in shells that aren't named, such as most elements' outer s, or in no orbital, as between the atoms. Most metals' empty p shells aren't projected on, so their neighbours' counts and shares take in part of that weight.", "The d shell of Y is wide enough to take in part of the neighbours' states, so its weight in the filled states and at the Fermi level can be too high.", "These states are calculated without spin–orbit coupling, which would split In 5p."], "caution": "The crystal's structure or ground state is in some doubt; see the notes after the results.", "values": {"filled_shells": {"Y 4d": {"electrons_per_atom": 2.3, "centre_eV": -2.87, "lower_mark_eV": -5.7, "upper_mark_eV": -0.2}, "Cu 3d": {"electrons_per_atom": 9.8, "centre_eV": -3.17, "lower_mark_eV": -4.4, "upper_mark_eV": -2.0}, "In 5s": {"electrons_per_atom": 1.2, "centre_eV": -5.87, "lower_mark_eV": -9.3, "upper_mark_eV": -1.3}, "In 5p": {"electrons_per_atom": 2.6, "centre_eV": -3.69, "lower_mark_eV": -7.6, "upper_mark_eV": -0.4}}, "states_at_the_fermi_level_per_eV_per_atom": 0.4, "mean_states_per_eV_per_atom_in_ranges_from_the_fermi_level": {"−1.5 to 0 eV": 0.39, "−0.3 to 0 eV": 0.38, "0 to 0.3 eV": 0.46, "0 to 1.5 eV": 0.3}, "shares_at_the_fermi_level_percent": {"Cu 3d": 22, "Y 4d": 21, "In 5p": 20, "In 5s": 3, "the rest": 34}, "states_at_the_fermi_level_per_eV_per_atom_of_its_element": {"Y 4d": 1.01, "Cu 3d": 0.12, "In 5s": 0.066, "In 5p": 0.48}}, "structure": {"cell": {"a": 5.002, "c": 24.034}, "sites": [["Y", "3a", 0, 0, 0], ["Cu", "3b", 0, 0, 0.5], ["Cu", "6c", 0, 0, 0.3337], ["Cu", "18h", 0.1651, 0.8349, 0.2494], ["In", "6c", 0, 0, 0.1408]], "relaxed_in": "r²SCAN", "starting_structure": "a calculated one from the Alexandria database"}, "ground_state": {"method": "r²SCAN", "program": "our DFT code", "energy_above_hull_meV_per_atom": 16, "magnetic_order": "none"}, "notes_on_the_results": {"notes": ["Within 1.5 eV of the Fermi level the density of states, per eV and atom and averaged over about 0.1 eV, is highest (0.48) at +0.20 eV. Within 1.5 eV of the Fermi level it is lowest (0.19) at +0.80 eV.", "The remaining notes are on the crystal's structure and ground state.", "Another structure of this formula, one built by analogy with a form of GdCu₉In₂, in space group P4/mbm, lies 10 meV per atom below the crystal."]}, "run_times": {"this_property": ["Our DFT code, r²SCAN single point with density of states (12 atoms, 8×8×8 k-mesh, 16×16×16 k-mesh for the density of states): 43 s on 16 vCPUs (AMD EPYC)."]}}